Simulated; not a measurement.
{"formula": "Ca3Pd8In", "space_group": "R3m", "property": "electric field gradients and quadrupole couplings", "method": {"name": "r²SCAN", "program": "our DFT code", "known_error": "In our tests on 74 crystals, 83 quadrupole couplings of various elements lay typically 10% from the measured ones, and within 25% four times in five, though small ones can be far off."}, "notes": ["The gradients are for atoms at rest. Vzz is the tensor's principal value of largest size. A coupling is the size of eQVzz/h, for the isotope's tabulated quadrupole moment Q (Stone, IAEA, INDC(NDS)-0833, 2021). A site's number counts its element's sites in the structure's order.", "Spin–orbit coupling is left out, which can move the gradients at and beside In. In our tests it moved some heavy elements' by next to nothing, and Bi's in Bi₂Se₃ by over half."], "caution": "Some of these results are doubtful; see the notes after them.", "structure": {"cell": {"a": 5.383, "c": 26.436}, "sites": [["Ca", "3a", 0, 0, 0], ["Ca", "3a", 0, 0, 0.1276], ["Ca", "3a", 0, 0, 0.5071], ["Pd", "3a", 0, 0, 0.3153], ["Pd", "3a", 0, 0, 0.8156], ["Pd", "9b", 0.1665, 0.8335, 0.8996], ["Pd", "9b", 0.1676, 0.8324, 0.3982], ["In", "3a", 0, 0, 0.6295]], "relaxed_in": "r²SCAN", "starting_structure": "a calculated one from the Alexandria database"}, "values": {"sites": {"Ca1": {"Vzz_1e21_V_per_m2": 0.36, "asymmetry": 0.0, "isotope": "43Ca", "quadrupole_coupling_size_MHz": 0.355, "highest_NQR_line_MHz": 0.076}, "Ca2": {"Vzz_1e21_V_per_m2": -0.02}, "Ca3": {"Vzz_1e21_V_per_m2": -0.17, "asymmetry": 0.0, "isotope": "43Ca", "quadrupole_coupling_size_MHz": 0.17, "highest_NQR_line_MHz": 0.036}, "Pd1": {"Vzz_1e21_V_per_m2": -6.97, "asymmetry": 0.0, "isotope": "105Pd", "quadrupole_coupling_size_MHz": 111, "highest_NQR_line_MHz": 33.4}, "Pd2": {"Vzz_1e21_V_per_m2": -11.2, "asymmetry": 0.0, "isotope": "105Pd", "quadrupole_coupling_size_MHz": 179, "highest_NQR_line_MHz": 53.8}, "Pd3": {"Vzz_1e21_V_per_m2": -9.11, "asymmetry": 0.3, "isotope": "105Pd", "quadrupole_coupling_size_MHz": 145, "highest_NQR_line_MHz": 42.9}, "Pd4": {"Vzz_1e21_V_per_m2": -8.79, "asymmetry": 0.4, "isotope": "105Pd", "quadrupole_coupling_size_MHz": 140, "highest_NQR_line_MHz": 40.9}, "In": {"Vzz_1e21_V_per_m2": 0.11, "asymmetry": 0.0, "Vzz_axis": "along c (towards a neighbouring Ca)", "isotope": "115In", "quadrupole_coupling_size_MHz": 2.01, "highest_NQR_line_MHz": 0.335}}}, "ground_state": {"method": "r²SCAN", "program": "our DFT code", "energy_above_hull_meV_per_atom": 37, "magnetic_order": "none"}, "notes_on_the_results": {"notes": ["At In, a coarser mesh of k-points changes the gradient by 11%.", "By Löwdin's projections, In's p orbital along the axis of Vzz holds 0.64 electrons, and the two across it 0.65 each on average. These counts move charge from anions to cations, so they compare only between sites with like neighbours, and to about 0.03 electron. In our tests an imbalance of under 0.2 electron followed the gradient poorly.", "The gradient at Pd1, Pd2, Pd3 and Pd4 is what is left of large parts that cancel. In our repeats of gradients over 0.3 × 10²¹ V/m² that passed our other checks, our DFT code's and VASP's sizes differed by over a quarter at 3 of 36 sites of Pd and 12 of 55 of Pt.", "At Ca1, Ca2, Ca3, Pd1, Pd2, Pd3 and Pd4, a coarser mesh of k-points may change the gradient by up to a quarter, or by 0.04 × 10²¹ V/m² where it is small.", "At Ca2 the asymmetry comes out as 0.00, and 43Ca's coupling and highest NQR line as 0.018 and 0.004 MHz. Only Vzz is given as a value, and it shows only that the gradient is near zero, since in a metal so small a one may be mostly the k-mesh's noise."]}, "run_times": {"this_property": ["Our DFT code, r²SCAN single point with electric field gradients (12 atoms, 864 k-points): 16 s on 16 vCPUs (AMD EPYC).", "Our DFT code, r²SCAN single point with electric field gradients (12 atoms, 500 k-points): 45 s on 4 vCPUs (AMD EPYC).", "Our DFT code, r²SCAN single point (12 atoms, 500 k-points): 72 s on 4 vCPUs (AMD EPYC).", "Together these used 12 vCPU-minutes."]}}